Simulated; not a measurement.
{"formula": "YCo6As4", "space_group": "P-6m2", "property": "a calculation that gave no result", "of": {"calculation": "magnetocrystalline anisotropy", "settings": {"functional": "r2SCAN", "self-consistent": false}}, "method": {"name": "magnetocrystalline anisotropy, for the crystal as relaxed in r²SCAN", "program": "dft"}, "notes": ["The remaining notes are on the crystal's structure and ground state.", "r²SCAN puts the magnetic metals Cr, Fe and Co too low in energy beside many of their compounds, so one that has been made can seem unstable, most of all where that element is among its competing phases.", "A non-collinear magnetic order, of which none was calculated, may be lower.", "r²SCAN can give a metal moments that are too large, or that the real one lacks, and can choose the wrong order."], "caution": "The crystal's structure or ground state is in some doubt; see the notes after the results.", "structure": {"cell": {"a": 6.783, "c": 3.681}, "sites": [["Y", "1a", 0, 0, 0], ["Co", "3j", 0.535, 0.465, 0], ["Co", "3k", 0.2042, 0.7958, 0.5], ["As", "1c", "1/3", "2/3", 0], ["As", "3k", 0.8123, 0.1877, 0.5]], "relaxed_in": "r²SCAN", "starting_structure": "a calculated one from the Open Quantum Materials Database"}, "ground_state": {"method": "r²SCAN", "program": "dft", "energy_above_hull_meV_per_atom": 82, "magnetic_order": "antiferromagnetic"}, "notes_on_the_results": {"notes": ["The anisotropy is not settled, since the spins' response to spin–orbit coupling comes out unstable. An unstable response may be the method's fault, or the calculated collinear order may be no minimum.", "The remaining notes are on the crystal's structure and ground state.", "In its magnetic order, a distortion shifts atoms by up to 0.01 Å, which is averaged out in the structure that is given."]}, "run_times": {"this_calculation": ["r²SCAN single point with force-theorem magnetic anisotropy, stopped by an error, 3 runs (22 atoms, 162 k-points, spin-polarised): 3.2 to 6.0 min each on 16 vCPUs (AMD EPYC), summing to 14 min."]}}